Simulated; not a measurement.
{"formula": "Sr2Bi2O5", "space_group": "Pnma", "property": "an insulator's quasiparticle gap, as photoemission measures it", "method": {"name": "G₀W₀, starting from the crystal as relaxed in r²SCAN", "program": "dft", "settings": {"start": "PBE"}, "as_run": ["G₀W₀ from PBE, by the DFT code, on the structure that r²SCAN relaxed in the DFT code, with the screening's full dependence on frequency and without spin–orbit coupling or phonons."], "by_quantity": ["band gap, least direct gap: G₀W₀ from PBE"], "in_general": "One step of many-body perturbation theory corrects a starting functional's band edges for screened exchange and correlation. Excitons, phonons and spin–orbit coupling, which usually lower absorption edges, are left out. Started from r²SCAN it averaged 0.1 eV above 24 simple solids' measured gaps, and started from HSE06 0.3, scattering by 0.2. From r²SCAN, shallow filled d levels left gaps too narrow, by 1.4 eV in CuCl and 0.5 in ZnO, probably partly because our basis is incomplete. The DFT code calculates the quasiparticle levels. Our own scripts extrapolate them in plane waves and k-points, interpolate the corrections onto the crystal's denser bands, and for heavy atoms may estimate spin–orbit coupling from its effect in r²SCAN.", "caveats": ["One step of GW depends on its start. From PBE it usually leaves gaps too narrow, most with shallow filled d levels, or where it more than doubles PBE's gap.", "It has also been described in Cmcm. This is the ordered structure in its subgroup Pnma."]}, "notes": ["G₀W₀ from PBE, by the DFT code, on the structure that r²SCAN relaxed in the DFT code, with the screening's full dependence on frequency and without spin–orbit coupling or phonons."], "caution": "Some of these results are doubtful; see the notes after them.", "values": {"band_gap_by_G₀W₀_from_PBE_in_eV": 3.77, "least_direct_gap_by_G₀W₀_from_PBE_in_eV": 3.81, "excess_of_the_least_direct_gap_over_the_band_gap_by_G₀W₀_from_PBE_in_eV": 0.05}, "structure": {"cell": {"a": 14.389, "b": 6.184, "c": 7.671}, "sites": [["Sr", "4c", 0.0533, 0.25, 0.1233], ["Sr", "4c", 0.0661, 0.25, 0.6267], ["Bi", "4c", 0.3089, 0.25, 0.3691], ["Bi", "4c", 0.3162, 0.25, 0.8837], ["O", "4c", 0.2582, 0.25, 0.6283], ["O", "8d", 0.0863, 0.5102, 0.3674], ["O", "8d", 0.0928, 0.511, 0.8821]], "relaxed_in": "r²SCAN", "starting_structure": "a calculated one from the Materials Project"}, "notes_on_the_results": {"notes": ["Band gap by G₀W₀: 3.77 eV, indirect, from Γ to a point near k = (0, 0.27, 0). At their nearest, the two edges' k-points lie 0.28 Å⁻¹ apart. The least direct gap is 3.81 eV, at Γ. Other k-points, in another valley or along a flat band, lie so near an edge in energy that whether the gap is direct is too close to tell. Taken at face value, the conduction band is 0.05 eV higher at Γ than at a point near k = (0, 0.27, 0). Here k is in the reciprocal axes of the conventional cell.", "In PBE, G₀W₀'s two edge states lie 2.33 eV apart. With bare exact exchange in place of PBE's exchange and correlation they would lie 9.1 eV apart, so screening takes back 5.3 eV. The quasiparticles' weights Z are 0.75 at the top and 0.80 at the bottom.", "Convergence: 8 k-points, with the screening and the empty bands cut off at 100 eV, give an unconverged 3.42 eV. Extrapolating the mesh, from 4 and 8 points, changes that by 0.00 eV. Extrapolating the basis, by runs with harder PAW files and cutoffs of up to 260 eV on a coarser mesh, and by a remainder that is fitted to higher cutoffs in small cells, changes it by +0.34 eV. An edge lies between the mesh's points, where the correction is interpolated. The numerical error is about ±0.08 eV, mostly from the basis.", "Spin–orbit coupling narrows r²SCAN's gap by 0.06 eV."], "on_the_method": {"caveats": ["An edge lies between the mesh's points, where the correction is interpolated. The numerical error is about ±0.08 eV, mostly from the basis."], "uncertainty_of_the_calculation": {"band gap": "0.08 eV"}}}, "run_times": {"this_calculation": ["G₀W₀@PBE quasiparticle energies with their ground state, 3 runs (36 atoms): from 10 min (2 k-points, 1,860 bands, 105 eV screening cutoff) to 16 min (8 k-points, 1,710 bands, 100 eV screening cutoff) on 16 vCPUs, summing to 38 min.", "G₀W₀@PBE quasiparticle energies with their ground state (36 atoms, 2 k-points, 1,710 bands, 100 eV screening cutoff): 15 min on 4 vCPUs (Intel Xeon).", "G₀W₀@PBE quasiparticle energies with their ground state, 2 runs (36 atoms, 2 k-points): 18 min (3,477 bands, 165 eV screening cutoff) and 47 min (6,691 bands, 260 eV screening cutoff) on 60 vCPUs (AMD EPYC).", "r²SCAN single point with band energies, 2 runs (36 atoms, 18 k-points): 17 s (bands at 1 k-point) and 18 s (bands at 2 k-points) on 4 vCPUs (AMD EPYC).", "r²SCAN+SOC single point with band energies (36 atoms, 18 k-points, with a search for the band edges over many further k-points): 46 s on 16 vCPUs (AMD EPYC).", "Together these used 76 vCPU-hours."]}}